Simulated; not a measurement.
{"formula": "C8H8Cl2N4Pd", "space_group": "P-1", "property": "Bader charges", "method": {"name": "r²SCAN+rVV10, with Bader's analysis of the density", "program": "our DFT code", "known_error": "In our tests on over 100 crystals, our DFT code's and VASP's mean charges of an element differed by 0.01 e in the median, and by about 0.3 e at most, in perchlorates, where our DFT code's match a calculation with all the electrons."}, "notes": ["Sites are numbered by element in the order of the structure's list, and are given only where an element's atoms differ by 0.05 e or more.", "A Bader charge is not an oxidation state: in a salt it's usually smaller, and in an alloy it also counts how the atoms share the space.", "Our own script averages the atoms' charges, and gives any maximum of the density on a bond between two like atoms of a non-metal or metalloid to those atoms.", "The remaining notes are on the crystal's structure and ground state.", "In a crystal of molecules, the gap in r²SCAN+rVV10 was typically 35 to 45% narrower than by G₀W₀ in our tests."], "values": {"mean_charges_e": {"Pd": 0.75, "C": 0.26, "N": -0.69, "H": 0.13, "Cl": -0.56}, "charges_of_unlike_sites_e": {"C1": 0.51, "C2": 0.52, "C3": 0.54, "C4": -0.01, "C5": 0.0, "C6": 0.53, "C7": -0.01, "C8": 0.0, "N1": -0.72, "N2": -0.72, "N3": -0.67, "N4": -0.67}, "mean_basin_volumes_Å3": {"Pd": 18.6, "C": 10.4, "N": 12.3, "H": 5.6, "Cl": 30.7}}, "structure": {"cell": {"a": 7.991, "b": 8.414, "c": 9.478, "alpha": 83.86, "beta": 65.37, "gamma": 62.99}, "sites": [["Pd", "1a", 0, 0, 0], ["Pd", "1g", 0, 0.5, 0.5], ["C", "2i", 0.1626, 0.1263, 0.3859], ["C", "2i", 0.1978, 0.6204, 0.0421], ["C", "2i", 0.2094, 0.5042, 0.7865], ["C", "2i", 0.2547, 0.9409, 0.3859], ["C", "2i", 0.2765, 0.4367, 0.0119], ["C", "2i", 0.2867, 0.9909, 0.6123], ["C", "2i", 0.2814, 0.3763, 0.8801], ["C", "2i", 0.3184, 0.8703, 0.5028], ["N", "2i", 0.1259, 0.7344, 0.9485], ["N", "2i", 0.1354, 0.232, 0.4968], ["N", "2i", 0.1318, 0.6794, 0.8204], ["N", "2i", 0.1967, 0.1678, 0.6098], ["H", "2i", 0.106, 0.1914, 0.2988], ["H", "2i", 0.1896, 0.6787, 0.1424], ["H", "2i", 0.2116, 0.467, 0.6793], ["H", "2i", 0.273, 0.8581, 0.2954], ["H", "2i", 0.3329, 0.3469, 0.0902], ["H", "2i", 0.3358, 0.9457, 0.7065], ["H", "2i", 0.3364, 0.2351, 0.8514], ["H", "2i", 0.3905, 0.7275, 0.5112], ["Cl", "2i", 0.3046, 0.9631, 0.0003], ["Cl", "2i", 0.3235, 0.4886, 0.3625]], "relaxed_in": "r²SCAN+rVV10", "starting_structure": "a measured one from the Crystallography Open Database"}, "ground_state": {"method": "r²SCAN+rVV10", "program": "our DFT code", "energy_above_hull_meV_per_atom": 332, "magnetic_order": "none"}, "run_times": {"this_property": ["Our DFT code, r²SCAN+rVV10 single point with Bader charges (46 atoms, 80 k-points): 40 s on 16 vCPUs (AMD EPYC)."]}}